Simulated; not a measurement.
{"formula": "K3LiMn2Br9", "space_group": "P-3m1", "property": "relaxed structure and formation energy", "method": {"name": "r²SCAN+U+rVV10 (U = 1.7 eV on Mn)", "program": "dft", "known_error": "On oxides and halides with a U in our tests, it missed measured formation enthalpies by 0.03 eV per atom and volumes by 2% on average. Its competing phases and elements may have used any of our builds. Put on one zero, their energies agreed within 0.13 meV per atom in nine of ten, but about one magnetic run in fifty ended in another state."}, "notes": ["A learned potential took the relaxation's first steps, and DFT finished it. No distortion of lower symmetry was looked for, except any that an order of spins or orbitals brings, so the crystal may be unstable against one.", "The hull is built from a list of measured and predicted phases of these elements, in the same method. Most of those were relaxed by a learned potential and then loosely by DFT, which in a few left the potential's cell as it was.", "The energies of the metals with a U, and of O₂, F₂ and Cl₂, each have a shift that is fitted to measured formation enthalpies.", "The states at the Fermi level are averaged over about 0.1 eV.", "A label such as K1 counts that element's sites, in the structure's order.", "The formation energy is relative to bcc K, bcc Li, Mn's fitted energy and solid Br₂.", "Our list of phases has no other structure of this formula, so none was compared.", "r²SCAN+U+rVV10 can choose the wrong magnetic order, or give one to a crystal that really has none."], "caution": "Some of these results are doubtful; see the notes after them.", "structure": {"cell": {"a": 7.378, "c": 9.085}, "sites": [["K", "1a", 0, 0, 0], ["K", "2d", "1/3", "2/3", 0.3477], ["Li", "1b", 0, 0, 0.5], ["Mn", "2d", "1/3", "2/3", 0.826], ["Br", "3e", 0.5, 0, 0], ["Br", "6i", 0.167, 0.833, 0.6717]], "relaxed_in": "r²SCAN+U+rVV10 (U = 1.7 eV on Mn)", "before_relaxation": {"source": "a calculated one from the Alexandria database", "space_group": "P-3m1", "cell": {"a": 7.47, "c": 9.204}, "sites": [["K", "1a", 0, 0, 0], ["K", "2d", "1/3", "2/3", 0.3449], ["Li", "1b", 0, 0, 0.5], ["Mn", "2d", "1/3", "2/3", 0.8268], ["Br", "3e", 0.5, 0, 0], ["Br", "6i", 0.1691, 0.8309, 0.6744]]}}, "values": {"formation_energy_eV_per_atom": -1.495, "energy_above_hull_meV_per_atom": 54, "band_gap_eV": 0.0, "states_at_fermi_level_per_eV_per_atom": 0.12, "unenhanced_sommerfeld_coefficient_mJ_per_K2_per_mol_of_atoms": 0.29, "density_g_per_cm3": 3.7, "volume_Å3_per_atom": 28.55, "magnetic_order": "ferromagnetic", "kind_of_order_is_decided_in_this_method": true, "net_moment_μB_per_formula_unit": 9.0, "dimensions_of_bonding": 3, "is_polar": false, "nearest_neighbours_Å": {"Mn–Br": 2.55, "Li–Br": 2.64, "K–Br": 3.63}, "neighbours": {"K1": "12 Br (6 at 3.67 and 6 at 3.69 Å) [KBr₁₂ cuboctahedron]", "K2": "12 Br (3 at 3.63, 6 at 3.69 and 3 at 3.81 Å) [KBr₁₂ cuboctahedron]", "Li": "6 Br at 2.64 Å [LiBr₆ octahedron]", "Mn": "6 Br (3 at 2.55 and 3 at 2.65 Å) [MnBr₆ octahedron]", "Br1": "2 Mn at 2.65 Å (180° apart) and 4 K (2 at 3.69 and 2 at 3.81 Å)", "Br2": "1 Mn at 2.55 Å, 1 Li at 2.64 Å and 4 K (1 at 3.63, 1 at 3.67 and 2 at 3.69 Å)"}, "lowest_mixture_of_other_formulas": [{"formula": "KMnBr3", "space_group": "Pnma", "share_of_atoms": 0.611, "formation_energy_eV_per_atom": -1.572, "structure_is_from": "the Materials Project"}, {"formula": "KBr3", "space_group": "Pnma", "share_of_atoms": 0.133, "formation_energy_eV_per_atom": -1.036, "structure_is_by_analogy": true}, {"formula": "LiBr", "space_group": "Fm-3m", "share_of_atoms": 0.133, "formation_energy_eV_per_atom": -1.736, "structure_is_from": "the Materials Project"}, {"formula": "K4MnBr6", "space_group": "R-3c", "share_of_atoms": 0.122, "formation_energy_eV_per_atom": -1.795, "structure_is_from": "the Materials Project"}], "energy_above_that_mixture_meV_per_atom": 54}, "notes_on_the_results": {"notes": ["Through its 6 Br, Li shares corners with 6 Mn. Through its 6 Br, Mn shares corners with 3 Li and 3 Mn (Mn–Br–Mn 180°). That count leaves out K.", "Occupations of the d shells' natural orbitals, out of 1 for each spin, with U = 1.7 eV on Mn: Mn, majority 1.00 × 3, 0.93 × 2 and minority 0.13 × 2, 0.04 × 3.", "The electrons with a U may settle in several states, and this is the lowest that a search found in this cell.", "Its Fermi level lies about 0.3 eV below a gap of about 2.9 eV, with 1 hole between them for every 15 atoms.", "The crystal comes out as a metal with its U, which suits insulators: a U favours moments, and an order of charges or orbitals that would open a gap can be missed."]}, "run_times": {"relaxation_and_ground_state": ["The learned potential PET-OMat, first guess at the structure, which DFT may not use (15 atoms): 6 s on 4 vCPUs (AMD EPYC).", "r²SCAN+U+rVV10 single point, 4 runs (15 atoms, 18 k-points, spin-polarised): from 10 s to 23 s on 4 vCPUs (Intel Xeon), summing to 75 s.", "r²SCAN+U+rVV10 single point, 13 runs (spin-polarised): from 10 s (15 atoms, 144 k-points, light settings) to 1.9 min (60 atoms, 48 k-points, light settings) on 16 vCPUs, summing to 6.7 min.", "r²SCAN+U+rVV10 search for the lowest filling of the orbitals, 2 runs (15 atoms, 9 k-points, spin-polarised, light settings): 33 to 37 s each on 4 vCPUs (Intel Xeon).", "r²SCAN+U+rVV10 relaxation (15 atoms, 100 k-points, spin-polarised, 6 steps): 24 s on 16 vCPUs (Intel Xeon).", "r²SCAN+U+rVV10 single point with band energies, 2 runs (15 atoms, 288 k-points, spin-polarised): 19 s (bands at 6 k-points) and 2.5 min (bands at 74 k-points) on 16 vCPUs (Intel Xeon).", "Together these used 2.8 vCPU-hours."]}}